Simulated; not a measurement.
{"formula": "Ca2PdGe3", "space_group": "P6/mmm", "property": "surface energy and work function", "of": {"face": "(1 0 -1 0)", "terminations": ["2 Ca, with PdGe at 1.23 Å beneath it as cut", "PdGe, with 2 Ge at 1.23 Å beneath it as cut"]}, "method": {"name": "r²SCAN on a slab", "program": "dft", "known_error": "In our r²SCAN tests, work functions were 0.2 eV too low on average and up to 0.7 (37 faces of 16 crystals), and five elements' mean surface energies within 21% of measurement; compounds' are untested."}, "notes": ["The surface stress is rough: in our test on one face of a metal, it went from 0.8 to 1.9 N/m with the mesh and the thickness.", "The cut breaks 22.4 Ca–Ge (3.23 Å), 11.2 Ca–Pd (3.23 Å) and 5.6 Pd–Ge (2.45 Å) bonds per nm², for the two new faces together.", "The slab's two sides differ, so its energy and stress are their means, and any pair of numbers is in the order of the terminations.", "The slab is bare and stoichiometric. A learned potential (PET-OMat) chose its cut and starting positions, from which r²SCAN relaxed it, with its middle held. A reconstruction may have been missed, and no other thickness was tried."], "structure": {"cell": {"a": 8.489, "c": 4.2}, "sites": [["Ca", "1a", 0, 0, 0], ["Ca", "3f", 0.5, 0, 0], ["Pd", "2d", "1/3", "2/3", 0.5], ["Ge", "6m", 0.1665, 0.333, 0.5]], "relaxed_in": "r²SCAN", "starting_structure": "a calculated one from the Open Quantum Materials Database", "slab": {"atoms": 24, "thickness_A": 14.7, "surface_cell": {"a": 4.2, "b": 8.49, "gamma": 90.0}}}, "values": {"mean_surface_energy_J_per_m2": 1.31, "work_function_eV": [2.73, 4.87], "mean_tensile_surface_stress_averaged_over_directions_N_per_m": 0.4, "outer_atoms_move_out_from_slab_middle_A": [{"Ca": -0.28}, {"Ge": 0.22, "Pd": -0.32}]}, "ground_state": {"method": "r²SCAN", "program": "dft", "energy_above_hull_meV_per_atom": 0, "magnetic_order": "none"}, "notes_on_the_results": {"notes": ["Another cut of this face gives 1.21 J/m².", "Another cut of this face gives 1.26 J/m²."]}, "run_times": {"this_property": ["The learned potential PET-OMat, first guess at the structure, which DFT may not use (12 atoms): 10 s on 4 vCPUs (AMD EPYC).", "The learned potential PET-OMat, screening and relaxations of candidate slabs, 3 runs (at most 112 atoms): from 1.8 min (1 face) to 4.0 min (10 faces) on 16 vCPUs (AMD EPYC), summing to 7.7 min.", "r²SCAN relaxation in a fixed cell, 6 runs (cell with vacuum): from 39 s (24 atoms, 45 k-points, 4 steps) to 4.9 min (72 atoms, 15 k-points, 7 steps) on 16 vCPUs (AMD EPYC), summing to 11 min.", "r²SCAN single point, 11 runs: from 26 s (12 atoms, 832 k-points) to 4.8 min (72 atoms, 28 k-points, cell with vacuum) on 16 vCPUs (AMD EPYC), summing to 14 min.", "Together these used 8.7 vCPU-hours.", "These runs were for 6 cuts of its faces together."]}}